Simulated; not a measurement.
{"formula": "Au2CuAl", "space_group": "C2/m", "property": "optical response and colour of a metal", "method": {"name": "r²SCAN", "program": "dft", "known_error": "In our tests on 21 metals, its reflectance near 633 nm missed the measured one by 4 percentage points in the median, but by 19 to 28 in copper, TiN and AuAl₂, and in an earlier test by 38 in VN."}, "notes": ["The spectrum is that of independent particles, without local fields or spin–orbit coupling. The free electrons' damping isn't calculated, but taken as 0.1 eV. The transitions between bands are smeared by 0.1 eV, and their lifetimes, which would smooth peaks and dips, are left out.", "A reflectance is a flat surface's at normal incidence, and the colour is that of its mirror reflection in daylight. They and ε are means over polarisations. The film is free-standing and has that mean ε, and the sunlight is AM1.5G. The sphere is far smaller than the wavelength, and a value for a range is a mean over photon energy.", "r²SCAN puts the filled d bands of Au and Cu too high, so any transitions from them begin too low, in a true metal by some tenths of an eV.", "The lowest plasmon is taken as the first energy at which ε₁ rises through zero with an ε₂ under 2, or under 5 if that zero is sharp."], "structure": {"cell": {"a": 9.139, "b": 5.869, "c": 4.542, "beta": 96.8}, "sites": [["Au", "8j", 0.1096, 0.2498, 0.2799], ["Cu", "4i", 0.3569, 0, 0.2118], ["Al", "4i", 0.1436, 0, 0.782]], "relaxed_in": "r²SCAN", "starting_structure": "a calculated one from the Alexandria database"}, "values": {"unscreened_plasma_energy_of_free_electrons_eV": 8.03, "least_unscreened_plasma_energy_over_polarisations_eV": 7.63, "polarisation_of_plasmon_and_onset": "in the direction in which the crystal conducts best", "lowest_plasmon_eV": null, "interband_onset_eV": null, "reflectance_percent": {"450 nm": 55, "550 nm": 57, "633 nm": 67, "650 nm": 68}, "permittivity_at_633_nm": {"ε1": -9.8, "ε2": 11}, "interband_ε2": {"0.5 eV": 46, "0.75 eV": 25, "1 eV": 14, "1.25 eV": 9.7, "1.5 eV": 9.4, "2 eV": 10, "3 eV": 11, "5 eV": 5.1}, "plasmonic_quality_−ε1/ε2_at_633_nm": 0.87, "colour_CIELAB": {"L*": 81, "a*": 4, "b*": 4, "C*": 5}, "sunlight_absorbed_by_an_opaque_piece_percent": 25, "daylight_through_a_10_nm_film_percent": 33, "width_of_hyperbolic_range_eV": 0.0, "absorption_of_a_small_sphere_in_water_um2_per_um3": {"400 to 700 nm": 21, "700 to 1350 nm": 2.9}, "mean_interband_ε2_from_800_to_2500_nm": 18}, "ground_state": {"method": "r²SCAN", "program": "dft", "energy_above_hull_meV_per_atom": 9, "magnetic_order": "none"}, "notes_on_the_results": {"notes": ["The free electrons' plasma energy is 8.03 eV (8.5 along b, 7.9 along c and 7.6 perpendicular to the bc plane). The plasmon is given for light polarised in the direction in which the crystal conducts best. That polarisation's ε₁ first rises through zero at 6.35 eV, but with an ε₂ of 4.4 that is too damped to count as a plasmon. With such a loss a zero counts only if its width is under a fifth of its energy, and this one's width is more than that energy. That polarisation has no plasmon up to 21 eV.", "Up to 8 eV, the mean ε₂ of the transitions between bands has a local peak of 13 at 2.4 eV. For light polarised in the direction in which the crystal conducts best, the ε₂ of the transitions between bands is already over 1 at 0.3 eV, the lowest energy that is looked at, so no onset is given.", "At 633 nm, depending on the polarisation, the reflectance runs from 63 to 71%, a contrast of 8 points.", "The absorption of a small sphere of it in water has no strong, clear peak between 0.5 and 5 eV, but rises to 86 μm² per μm³ by 5 eV. The sphere's plasmon needs ε₁ near −3.5 and a small ε₂.", "From 6.36 eV to 8 eV, the highest that is looked at, ε₁ is negative for one polarisation and positive for another. But to count as hyperbolic it has to be larger in size than ε₂ in both, and no such range is 0.05 eV wide. Within that stretch it comes nearest at 7.36 eV, where ε is −0.56 + 3.5i at 38° from a and 0.25 + 4.0i at 45° from c.", "The remaining notes are on the crystal's structure and ground state.", "The crystal lies 9 meV per atom above another structure of this formula, one from the Materials Project in space group Fm-3m."]}, "run_times": {"this_property": ["r²SCAN single point with independent-particle optics (8 atoms, 512 k-points, 100 bands, k·p interpolation between the k-points): 2.4 min on 4 vCPUs (Intel Xeon)."]}}